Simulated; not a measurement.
{"title": "Dissociative adsorption, on bare anatase TiO₂(101): H₂S dissociates at a bond to H", "sort": "dissociative adsorption", "process": "Steps of this sort occur in chemical vapour and atomic layer deposition. These molecules and this surface are one of many combinations that were calculated for comparison, and need not be a working process.", "equation": "H₂S → SH* + H*", "notation": "A star marks what is bound to the surface.", "surface": "bare anatase TiO₂(101)", "molecules": ["H₂S, hydrogen sulfide"], "series": [{"series": "on several surfaces: H₂S dissociates at a bond to H", "what_changes": "the surface", "here": "bare anatase TiO₂(101)"}, {"series": "on bare anatase TiO₂(101): HY dissociates at a bond to H", "what_changes": "the molecule HY", "here": "H₂S"}], "method": {"slab": "The slab was cut from the bulk crystal, with 4 corrugated layers, of which the lowest is held. Its back is bare and relaxed. The cell has r²SCAN+rVV10's own lattice constants. For this record DFT relaxed all but the 36 held atoms of the slab's 144 (Ti₄₈O₉₆), in a periodic cell of 11.33 by 10.25 Å at 90° (1.16 nm²) that is 27.5 Å high. Any DFT that went into making the slab beforehand, as for its lattice constants, was done in our DFT code, another plane-wave PAW code.", "dft": "Plane-wave PAW DFT in VASP 6.6.1, with a cutoff of 500 eV, the Γ point alone, Gaussian smearing of 0.01 eV and a dipole correction. Each gas is one molecule in a box, at the same cutoff. The PAW datasets are VASP's H_GW, O_GW_new, S_h and Ti_sv_GW, whose projectors are applied in real space on slabs. Structures were converged on r²SCAN+rVV10's own forces, to 0.03 eV/Å unless a doubt says otherwise, by our optimiser, in which a learned potential only chooses the next point. Each energy is then a single point from a fresh start, with its total moment held at a whole number. Where a closed shell on a slab had orbitals that polarise easily, or a narrow gap, a start with opposed moments was tried too, and a triplet if that won, if the gap was narrow or, in r²SCAN+rVV10, if one atom had filled and empty levels close together. A molecule with a small gap was tried at other total moments. Other methods began from r²SCAN+rVV10's moments, and on a slab kept an open shell's total. The lowest state is given, and that search can miss a lower one. The values in HSE06-D3(BJ), rev-vdW-DF2 and RPBE are such single points on r²SCAN+rVV10's structures, and not those methods' own minima or saddles. RPBE has no dispersion term, so can put a state that dispersion binds, as it does a large adsorbed molecule, far too high. Short launches in RPBE start each run, seed its spins, and print the charges of r²SCAN+rVV10's orbitals, which they then hold still. Their energies and forces, of which VASP can warn, aren't used.", "search": "Paths were searched with the potential PET-MAD (PET-MAD-S 1.6, learned from r²SCAN without spin), with D3(BJ) added. From 5 choices of reacting atoms it relaxed 192 poses with the bonds half made, tried to climb from 14 of them to saddles, and drove the bonds from 20 other starts, and found 32 paths, repeats included. The choices were of these sorts: with the molecule's H brought to an O atom bonded to two Ti, and its S to a Ti atom bonded to five O, across the bond between those; with the molecule's H brought to an O atom bonded to two Ti, and its S to a Ti atom bonded to five O; with the molecule's H brought to an O atom bonded to three Ti, and its S to a Ti atom bonded to five O, across the bond between those; with the molecule's H brought to an O atom bonded to three Ti, and its S to a Ti atom bonded to five O. A second learned potential made 138 further searches for saddles and relaxed 200 poses of the adsorbed gas. 4 of the lowest paths were then tried in DFT. The record gives one that runs downhill from the gas if there is one, and otherwise the lowest, preferring those without side reactions. Each saddle has a negative curvature in DFT, and was followed down on both sides. A lower path, or another reaction altogether, may exist. Any barrier between the gas and the path's start wasn't searched for in DFT.", "zero_point_terms": "They are harmonic, from the vibrations of 12 atoms at and around the reacting bonds, with all the others held. Each is for r²SCAN+rVV10's own states, and needn't suit a method whose value is between others. DFT's are from central differences of 0.03 Å, which soften the turning of an X–H, so that a free H₂'s or HF's reads up to about 200i cm⁻¹. "}, "known_errors": ["This sort of step missed our check against measurements. Against 2 measured activation energies of water's and methanol's sticking on Si(001), with zero-point terms added, r²SCAN+rVV10 was off by 0.45 eV on average (123% of their mean size), and too low in each. On the same structures the error was 0.27 eV (74%) in HSE06-D3(BJ), 0.33 eV (92%) in rev-vdW-DF2, 0.15 eV (40%) in RPBE. An apparent activation energy of sticking is only a rough measure of the saddle's energy from the gas. No precursor was checked. These checks, and any counts of repeated searches, are from calculations in our DFT code, another code. On our DFT code's structures for 81 cases, VASP's barriers and energies differed from that code's by a mean 0.016 eV in r²SCAN+rVV10 (1.4% of their mean size), by 0.009 eV or less in HSE06-D3(BJ) and RPBE (under 1%), and by 0.031 eV in rev-vdW-DF2 (3%). In the 38 quickest of 64 cases that were repeated whole, r²SCAN+rVV10's values differed by a median 0.013 eV (1%). But three of those searches ended with another path or site, and had values up to fourfold, or 1.5 eV, apart.", "In 97 random steps of this kind, searched with one potential, a second search with twice the tries found a path more than 0.1 eV lower, or one with no barrier, in 16, where barriers averaged 0.9 eV. Three slower ones hadn't ended, and neither search can find a mechanism that wasn't among its routes.", "In our DFT code, a finer k-mesh moved barriers and reaction energies by under 0.01 eV on average (under 1%), and by 0.17 eV at most.", "Energies are electronic ones, extrapolated to no smearing, with no zero-point, thermal or entropy terms and no spin–orbit coupling. They hold for this slab and coverage, and the slab's size wasn't varied for this case."], "reacting_bonds": {"site_and_mechanism": "with the molecule's H brought to an O atom bonded to two Ti, and its S to a Ti atom bonded to five O", "bonds_to_form": ["H146–O139", "S145–Ti135"], "bonds_to_break": ["H146–S145"]}, "outcome": "One saddle was found on the path.", "values": [{"quantity": "barrier", "definition": "The energy of the saddle less that of the path's start.", "eV": {"r²SCAN+rVV10": 0.37, "HSE06-D3(BJ)": 0.44, "rev-vdW-DF2": 0.35, "RPBE": 0.39}, "agreement": "The slab's 3 methods with dispersion span 0.09 eV, or 24% of r²SCAN+rVV10's value.", "zero_point_term_to_add_eV": {"r²SCAN+rVV10": -0.09}}, {"quantity": "saddle's energy from the gas", "definition": "The energy of the saddle less that of the reactants apart. It's negative where the saddle lies below the gas's level.", "eV": {"r²SCAN+rVV10": -0.39, "HSE06-D3(BJ)": -0.37, "rev-vdW-DF2": -0.32, "RPBE": 0.26}, "agreement": "The slab's 3 methods with dispersion agree on the sign, and span 0.07 eV, or 18% of r²SCAN+rVV10's value. RPBE, without dispersion, has the opposite sign to r²SCAN+rVV10.", "zero_point_term_to_add_eV": {"r²SCAN+rVV10": -0.02}}, {"quantity": "reverse barrier", "definition": "The energy of the saddle less that of the path's end.", "eV": {"r²SCAN+rVV10": 0.13, "HSE06-D3(BJ)": 0.19, "rev-vdW-DF2": 0.09, "RPBE": 0.15}, "agreement": "The slab's 3 methods with dispersion span 0.10 eV, or 77% of r²SCAN+rVV10's value.", "zero_point_term_to_add_eV": {"r²SCAN+rVV10": -0.11}}, {"quantity": "adsorption energy", "definition": "The energy of the path's start less that of the reactants apart. It's negative where the gas binds, before it reacts. Only places near the reacting sites were searched.", "eV": {"r²SCAN+rVV10": -0.76, "HSE06-D3(BJ)": -0.81, "rev-vdW-DF2": -0.67, "RPBE": -0.13}, "agreement": "The slab's 3 methods with dispersion agree on the sign, and span 0.14 eV, or 18% of r²SCAN+rVV10's value. RPBE, without dispersion, has the same sign as r²SCAN+rVV10.", "zero_point_term_to_add_eV": {"r²SCAN+rVV10": 0.07}}, {"quantity": "reaction energy", "definition": "The energy of the path's end less that of the reactants apart. It's negative where the step releases energy. The product is the minimum in which this path ends, and may not be the lowest.", "eV": {"r²SCAN+rVV10": -0.52, "HSE06-D3(BJ)": -0.55, "rev-vdW-DF2": -0.41, "RPBE": 0.11}, "agreement": "The slab's 3 methods with dispersion agree on the sign, and span 0.14 eV, or 27% of r²SCAN+rVV10's value. RPBE, without dispersion, has the opposite sign to r²SCAN+rVV10.", "zero_point_term_to_add_eV": {"r²SCAN+rVV10": 0.09}}], "rate_constants": {"about": "log₁₀ of rates in s⁻¹ over one saddle at one site, by harmonic transition-state theory. Each takes its method's energies, and r²SCAN+rVV10's quantum vibrations of the atoms that the zero-point terms cover, with those under 50 cm⁻¹ raised to that. The spread is that of the methods with dispersion. It isn't the whole error, since tunnelling, other paths, anharmonic motion and the other atoms' entropy are left out. None is given where a barrier is too low for the theory, or from a molecule that the method binds by under 3kT. They haven't been checked against measurements, and aren't rates of growth or etching.", "tables": [{"of": "From the gas over the saddle. It's for a free site and an ideal gas at 1 Torr, and holds while adsorbed molecules mostly desorb again. None is given where they would mostly fill the site.", "rates": [{"celsius": 300, "log10_per_second": {"r²SCAN+rVV10": null, "HSE06-D3(BJ)": null, "rev-vdW-DF2": 4.8, "RPBE": -0.3}}, {"celsius": 400, "log10_per_second": {"r²SCAN+rVV10": null, "HSE06-D3(BJ)": 4.8, "rev-vdW-DF2": 4.4, "RPBE": 0.1}}]}, {"of": "From the path's start over the saddle. The molecule can desorb instead, so this doesn't rank gases by how readily they react.", "rates": [{"celsius": 100, "log10_per_second": {"r²SCAN+rVV10": 8.2, "HSE06-D3(BJ)": 7.2, "rev-vdW-DF2": 8.4, "RPBE": null}, "spread_in_decades": 1.2}, {"celsius": 200, "log10_per_second": {"r²SCAN+rVV10": 9.0, "HSE06-D3(BJ)": 8.2, "rev-vdW-DF2": 9.2, "RPBE": null}, "spread_in_decades": 1.0}, {"celsius": 300, "log10_per_second": {"r²SCAN+rVV10": 9.5, "HSE06-D3(BJ)": 8.9, "rev-vdW-DF2": 9.7, "RPBE": null}, "spread_in_decades": 0.8}, {"celsius": 400, "log10_per_second": {"r²SCAN+rVV10": 9.9, "HSE06-D3(BJ)": 9.4, "rev-vdW-DF2": 10.1, "RPBE": null}, "spread_in_decades": 0.7}]}, {"of": "Backwards from the path's end over the saddle.", "rates": [{"celsius": 100, "log10_per_second": {"r²SCAN+rVV10": null, "HSE06-D3(BJ)": 11.4, "rev-vdW-DF2": null, "RPBE": 11.8}}, {"celsius": 200, "log10_per_second": {"r²SCAN+rVV10": null, "HSE06-D3(BJ)": 11.6, "rev-vdW-DF2": null, "RPBE": 12.0}}, {"celsius": 300, "log10_per_second": {"r²SCAN+rVV10": null, "HSE06-D3(BJ)": 11.7, "rev-vdW-DF2": null, "RPBE": 12.0}}, {"celsius": 400, "log10_per_second": {"r²SCAN+rVV10": null, "HSE06-D3(BJ)": 11.9, "rev-vdW-DF2": null, "RPBE": 12.1}}]}]}, "notes": ["A separate search over sites and conformers found no product of this equation alone that lies more than 0.05 eV below this path's.", "HSE06-D3(BJ)'s exact exchange is on VASP's coarser grid (PRECFOCK = Fast). "], "states": {"about": "All of these are r²SCAN+rVV10's, unless a key names another method. An atom's number is its place in the cell, and a bonded neighbour is any atom within about 1.3 times the sum of the covalent radii, which at a saddle can be a mere contact. Energies count from the surface before the step, with any arriving gas far away. An imaginary wavenumber is from DFT's curvature along a direction that the optimiser's model gave, so its size is roughly a lower limit. Stiff vibrations are the harmonic ones above 1300 cm⁻¹, of the atoms around the reacting bonds alone. A slab's gap and edges are those of the whole thin slab at its k-points, surface states and underside included, so they aren't the material's own. Where a molecule has no bound empty level, its LUMO is a state of its box. The dipole is the whole cell's, and is positive where its positive end is on top. Bader's charges are from VASP's smooth valence density, in basins that critic2 found, and in tests lay up to 0.23 e from those of our DFT code (about 6% of Si's, and 10% of H's). ", "in_order": [{"state": "the surface before the step", "is": "a minimum", "bonded_neighbours_Å": {"Ti135": "O111 1.77, O141 1.82, O129 1.97, O131 1.97, O122 2.03", "O139": "Ti133 1.82, Ti115 1.83"}, "bader_charges_e": {"Ti135": 2.27, "O139": -1.03}, "gap_eV": {"r²SCAN+rVV10": 2.89, "HSE06-D3(BJ)": 4.04}, "band_edges_from_the_vacuum_eV": {"r²SCAN+rVV10": {"highest_filled": -7.86, "lowest_empty": -4.97}, "HSE06-D3(BJ)": {"highest_filled": -8.58, "lowest_empty": -4.55}}, "dipole_e_Å": 0.0}, {"state": "the arriving gas", "is": "a molecule of H₂S", "lengths_Å": {"H146–S145": 1.34}, "stiff_vibrations_per_cm": [2692, 2705], "bonded_neighbours_Å": {"S145": "H146 1.34, H147 1.34", "H146": "S145 1.34"}, "bader_charges_e": {"S145": 0.12, "H146": -0.06}, "homo_lumo_gap_eV": {"r²SCAN+rVV10": 6.15, "HSE06-D3(BJ)": 6.45}}, {"state": "the path's start", "is": "a minimum", "energy_eV": -0.76, "lengths_Å": {"H146–O139": 2.14, "S145–Ti135": 2.78, "H146–S145": 1.35}, "stiff_vibrations_per_cm": [2554, 2650], "bonded_neighbours_Å": {"Ti135": "O141 1.83, O111 1.84, O131 1.97, O129 1.97, O122 2.05, S145 2.78", "O139": "Ti133 1.83, Ti115 1.86", "S145": "H147 1.35, H146 1.35, Ti135 2.78", "H146": "S145 1.35"}, "bader_charges_e": {"Ti135": 2.28, "O139": -1.07, "S145": 0.03, "H146": 0.04, "sum over the atoms from the gas": 0.08}, "gap_eV": {"r²SCAN+rVV10": 2.73, "HSE06-D3(BJ)": 3.76}, "dipole_e_Å": 0.16}, {"state": "the saddle", "is": "a saddle", "energy_eV": -0.39, "lengths_Å": {"H146–O139": 1.23, "S145–Ti135": 2.6, "H146–S145": 1.67}, "angles_deg": {"S145–H146–O139": 168, "H146–S145–Ti135": 94}, "imaginary_wavenumber_per_cm": 828, "stiff_vibrations_per_cm": [2666], "bonded_neighbours_Å": {"Ti135": "O141 1.82, O131 1.95, O111 1.95, O129 1.99, O122 2.07, S145 2.60", "O139": "H146 1.23, Ti133 1.90, Ti115 1.97", "S145": "H147 1.34, H146 1.67, Ti135 2.60", "H146": "O139 1.23, S145 1.67"}, "bader_charges_e": {"Ti135": 2.28, "O139": -1.15, "S145": -0.38, "H146": 0.47, "sum over the atoms from the gas": 0.06}, "gap_eV": {"r²SCAN+rVV10": 2.01, "HSE06-D3(BJ)": 2.94}, "dipole_e_Å": -0.08}, {"state": "the path's end", "is": "a minimum", "energy_eV": -0.52, "lengths_Å": {"H146–O139": 1.0, "S145–Ti135": 2.43, "H146–S145": 2.22}, "stiff_vibrations_per_cm": [2677, 3086], "bonded_neighbours_Å": {"Ti135": "O141 1.82, O131 1.94, O129 2.00, O111 2.07, O122 2.10, S145 2.43", "O139": "H146 1.00, Ti133 1.96, Ti115 2.03", "S145": "H147 1.34, Ti135 2.43", "H146": "O139 1.00"}, "bader_charges_e": {"Ti135": 2.26, "O139": -1.28, "S145": -0.46, "H146": 0.66, "sum over the atoms from the gas": 0.16}, "gap_eV": {"r²SCAN+rVV10": 1.57, "HSE06-D3(BJ)": 2.43}, "dipole_e_Å": -0.11}]}, "structures": {"about": "Positions in Å of the reacting groups and the atoms that hold them, with the vacuum along +z. The slab is periodic in its plane, so two bonded atoms may be printed a cell apart. The minima and saddles are r²SCAN+rVV10's.", "the path's start": "O111 3.77 7.11 16.50; Ti115 1.88 3.84 17.34; O122 3.77 4.23 17.35; O129 1.86 5.66 18.14; O131 5.68 5.66 18.14; Ti133 1.89 1.05 17.93; Ti135 3.77 6.15 18.06; O139 1.91 2.67 18.79; O141 3.77 7.80 18.85; S145 3.69 4.98 20.58; H146 2.93 3.94 20.18; H147 4.81 4.25 20.47", "the saddle": "O111 3.78 7.13 16.54; Ti115 1.90 3.92 17.23; O122 3.78 4.27 17.26; O129 1.85 5.68 18.08; O131 5.68 5.65 18.19; Ti133 1.92 1.08 17.93; Ti135 3.79 6.12 18.20; O139 2.03 2.76 18.81; O141 3.77 7.80 18.90; S145 3.44 4.73 20.37; H146 2.65 3.49 19.58; H147 4.61 4.08 20.40", "the path's end": "O111 3.79 7.15 16.54; Ti115 1.92 3.96 17.21; O122 3.78 4.27 17.30; O129 1.86 5.69 18.09; O131 5.69 5.66 18.20; Ti133 1.92 1.02 17.89; Ti135 3.80 6.10 18.33; O139 1.99 2.73 18.83; O141 3.78 7.83 18.90; S145 3.53 4.95 20.45; H146 2.52 3.19 19.54; H147 4.77 4.44 20.53"}, "run_times": ["search for the step's paths with the learned potential PET-MAD and D3(BJ) (147 atoms): 5,706 s on 16 vCPUs (AMD EPYC).", "first guesses at the step's saddles with the learned potential PET-MAD and D3(BJ) (147 atoms): 374 s on 16 vCPUs (AMD EPYC).", "searches for saddles and their ends with a learned potential, and not DFT, 3 runs (147 atoms): 6 to 173 s each on one shared H100.", "turning groups about their bonds, with no energies: 2 s on 4 vCPUs (Intel Xeon).", "relaxations with a learned potential, and not DFT, 2 runs (147 atoms): 33 to 60 s each on one shared H100.", "checks of the proposed structures with the learned potential PET-MAD and D3(BJ), 2 runs (147 atoms): 26 to 292 s each on 8 vCPUs (AMD EPYC, Intel Xeon).", "r²SCAN+rVV10 relaxation in VASP, with the learned potential PET-MAD choosing the steps, 9 runs (144 to 147 atoms): 741 to 1,596 s each on 32 vCPUs (AMD EPYC, Intel Xeon).", "r²SCAN+rVV10 single point in VASP, after a rough start in RPBE, 12 runs (144 to 147 atoms): 397 to 787 s each on 32 vCPUs (AMD EPYC, Intel Xeon).", "r²SCAN+rVV10 relaxation of a molecule in VASP, with the learned potential PET-MAD choosing the steps (3 atoms): 68 s on 8 vCPUs (AMD EPYC).", "r²SCAN+rVV10 single point of a molecule in VASP, after a rough start in RPBE (3 atoms): 72 s on 8 vCPUs (AMD EPYC).", "r²SCAN+rVV10 search for saddles and their ends in VASP, with the learned potential PET-MAD choosing the steps (147 atoms): 7,643 s on 32 vCPUs (Intel Xeon).", "search for the lowest product with the learned potential PET-MAD and D3(BJ) (147 atoms): 756 s on 16 vCPUs (AMD EPYC).", "rev-vdW-DF2 single point of a molecule in VASP, after a rough start in RPBE (3 atoms): 44 s on 8 vCPUs (Intel Xeon).", "RPBE single point of a molecule in VASP, after a rough start in RPBE (3 atoms): 30 s on 8 vCPUs (Intel Xeon).", "HSE06-D3(BJ) single point of a molecule in VASP, after a rough start in RPBE (3 atoms): 36 s on 8 vCPUs (Intel Xeon).", "rev-vdW-DF2 single point in VASP, after a rough start in RPBE, 4 runs (144 to 147 atoms): 345 to 634 s each on 16 vCPUs (AMD EPYC, Intel Xeon).", "RPBE single point in VASP, after a rough start in RPBE, 4 runs (144 to 147 atoms): 331 to 447 s each on 16 vCPUs (AMD EPYC, Intel Xeon).", "HSE06-D3(BJ) single point in VASP, after a rough start in RPBE, 4 runs (144 to 147 atoms): 2,200 to 3,705 s each on 32 vCPUs (AMD EPYC, Intel Xeon).", "r²SCAN+rVV10 force constants by finite differences in VASP, 4 runs (144 to 147 atoms): 9,139 to 11,452 s each on 32 vCPUs (AMD EPYC, Intel Xeon).", "r²SCAN+rVV10 force constants by finite differences in VASP (3 atoms): 723 s on 8 vCPUs (Intel Xeon)."]}